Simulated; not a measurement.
{"formula": "NaSr3Be3(BO3)3F4", "space_group": "R3m", "property": "Seebeck coefficient against doping and temperature", "of": {"carriers": "holes"}, "method": {"name": "Boltzmann equation at a constant relaxation time, on r²SCAN's bands with spin–orbit coupling", "program": "The DFT code and BoltzTraP2 26.3.1", "known_error": "In our only tests with gaps over 1 eV in r²SCAN, on three oxides and TiCoSb, whose gaps reach 2.2 eV, it fell short of all 14 measured coefficients, typically by a third."}, "notes": ["BoltzTraP2 interpolated the bands from 55 k-points that symmetry leaves distinct, and misses further points near the edges by about 1 meV.", "Each mass is that of one parabolic band with as many holes and the same conductivity or Seebeck coefficient.", "The values without an axis are for grains of all orientations side by side.", "While one sign of carrier conducts, the coefficient depends on how the relaxation time changes with energy, and not on its length. The second set of values has scattering in proportion to the density of states, which in doped crystals missed measurements by more, nearly always falling short, and sometimes had the wrong sign.", "The highest power factor is sought among the dopings of 10¹⁷ to 10²¹ per cm³ that give the coefficient the carriers' own sign, and leave the Fermi level within 0.5 eV of the gap.", "Doping only moves the Fermi level in the static crystal's bands, which is crude at 10²¹ per cm³. Phonon drag and polarons are left out, and whether the crystal can be so doped or so heated isn't calculated.", "The remaining notes are on the crystal's structure and ground state.", "The gap in r²SCAN is typically 20 to 30% too narrow, by our tests."], "structure": {"cell": {"a": 10.506, "c": 8.373}, "sites": [["Na", "3a", 0, 0, 0.0003], ["Sr", "9b", 0.1308, 0.8692, 0.6671], ["Be", "9b", 0.242, 0.758, 0.9687], ["B", "9b", 0.1556, 0.8444, 0.1921], ["O", "9b", 0.2297, 0.7703, 0.1554], ["O", "18c", 0.0059, 0.2413, 0.2095], ["F", "3a", 0, 0, 0.2788], ["F", "9b", 0.2397, 0.7603, 0.4977]], "relaxed_in": "r²SCAN", "starting_structure": "a measured one from the Crystallography Open Database"}, "values": {"net_doping_per_cm3": [1e+18, 1e+19, 1e+20, 1e+21], "seebeck_coefficient_microvolt_per_K": {"300 K": [594, 397, 212, 81], "600 K": [695, 497, 302, 119], "900 K": [740, 541, 344, 150]}, "seebeck_coefficient_with_scattering_by_density_of_states_microvolt_per_K": {"300 K": [520, 324, 140, 23], "600 K": [618, 420, 226, 55], "900 K": [675, 477, 280, 91]}, "seebeck_coefficient_by_axis_microvolt_per_K": {"a": {"300 K": [595, 398, 214, 81], "600 K": [696, 498, 303, 119], "900 K": [741, 543, 345, 152]}, "c": {"300 K": [592, 394, 209, 80], "600 K": [693, 495, 300, 118], "900 K": [737, 538, 341, 146]}}, "conductivity_over_relaxation_time_1e18_per_ohm_m_s": {"300 K": [0.013, 0.13, 1.2, 10], "600 K": [0.0097, 0.097, 0.95, 7.5], "900 K": [0.0068, 0.068, 0.66, 5.4]}, "conductivity_over_relaxation_time_by_axis_1e18_per_ohm_m_s": {"a": {"300 K": [0.013, 0.13, 1.3, 11], "600 K": [0.01, 0.1, 0.99, 8.0], "900 K": [0.0071, 0.071, 0.7, 5.7]}, "c": {"300 K": [0.012, 0.12, 1.1, 9.0], "600 K": [0.0088, 0.088, 0.85, 6.7], "900 K": [0.0061, 0.06, 0.59, 4.8]}}, "fermi_level_below_the_valence_band_top_eV": {"300 K": [-0.11, -0.05, 0.02, 0.13], "600 K": [-0.29, -0.17, -0.05, 0.1], "900 K": [-0.51, -0.33, -0.15, 0.05]}, "conductivity_mass_in_electron_masses": {"300 K": [2.2, 2.2, 2.3, 2.8], "600 K": [2.9, 2.9, 3.0, 3.7], "900 K": [4.2, 4.2, 4.3, 5.2]}, "seebeck_mass_in_electron_masses": {"300 K": [2.2, 2.2, 2.3, 2.8], "600 K": [2.4, 2.4, 2.4, 2.2], "900 K": [2.2, 2.2, 2.2, 2.0]}, "highest_power_factor_over_relaxation_time_1e10_W_per_m_K2_s": {"300 K": 7.6, "600 K": 13, "900 K": 13}, "doping_at_that_power_factor_per_cm3": {"300 K": 5e+20, "600 K": 5e+20, "900 K": 6e+20}, "seebeck_coefficient_at_that_power_factor_microvolt_per_K": {"300 K": 112, "600 K": 175, "900 K": 192}, "gap_of_these_bands_eV": 5.61}, "ground_state": {"method": "r²SCAN", "program": "dft", "energy_above_hull_meV_per_atom": 44, "magnetic_order": "none"}, "notes_on_the_results": {"notes": ["The bands have a gap of 5.61 eV, against a gap of 5.61 eV without spin–orbit coupling.", "Within 0.3 eV of their top, the valence bands have maxima at the zone-boundary point k = (0, 1, 0.5) (one valley) and at Γ (one valley, 0.09 eV lower). Here k is in the reciprocal axes of the conventional cell. Valleys with a barrier of under 15 meV between them count as one."]}, "run_times": {"this_property": ["r²SCAN+SOC single point with band energies, 3 runs (23 atoms, 54 k-points): from 27 s (bands at 3 k-points) to 82 s (bands at 58 k-points) on 16 vCPUs (Intel Xeon), summing to 2.4 min.", "BoltzTraP2, band interpolation and Boltzmann transport (23 atoms, 20 bands, 55 irreducible k-points): 4 s on 4 vCPUs (AMD EPYC).", "BoltzTraP2, band interpolation and search for valleys (23 atoms, 20 bands, 55 irreducible k-points): 2 s on 4 vCPUs (AMD EPYC).", "Together these used 39 vCPU-minutes."]}}